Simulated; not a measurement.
{"step": "N2H4* + F* → NH2NH* + HF*", "face": "Ir(100)", "about": "Part of a network of reactions for the thermal atomic layer deposition of Ir on itself. The slab was cut from the crystal at rev-vdW-DF2's lattice (a = 3.859 Å), and is 7.7 Å thick, with its lowest 60% of atoms held. In rev-vdW-DF2 its surface energy is 22% above that of the lowest face that was tried, (111). In rev-vdW-DF2's tests of this slab with Cl, CO and an adatom, a finer k-mesh than the energies' moved an energy of adsorption by up to 0.009 eV (0.5%), a wider cell (where the site was the same) by 0.02 eV (0.9%), and more held layers by 0.06 eV (3.3%), where the percentages are of those energies' mean size. This face is as it was cut. A real clean Ir(100) takes on a denser, nearly hexagonal top layer, which many adsorbates undo, and which wasn't calculated.", "method": "Plane-wave PAW DFT in our DFT code. rev-vdW-DF2 made the structures and vibrations, from starts that learned potentials proposed, and r²SCAN+rVV10, optB88-vdW and RPBE are single points on those structures. optB88-vdW is close kin to rev-vdW-DF2, so their agreement shows little, and RPBE has no dispersion, so it binds large fragments too weakly. A star marks what is adsorbed. Each fragment is alone in its cell on a clean face, where a film that grows is crowded and rough. Energies are electronic, with no zero-point energy unless they say so. The slab is Ir80, with its lowest 48 atoms held, in a cell of 1.19 nm² by 25 Å, with a dipole correction. Its k-mesh is 2×2 shifted for structures and 3×3 shifted for energies, which are extrapolated from a Gaussian smearing of 0.2 eV. Each energy had a search for lower electronic states. rev-vdW-DF2's also tested for a magnet, and the other methods have spin only where it found one. Wavenumbers are with the slab held still, so by the reduced mass the stretch of a bond to one of its atoms is too low, by up to about half where that atom is much the lighter. Reactants and products are each at their lowest found, and apart, from runs that aren't among those timed here. Atoms count as bonded within 1.22 times the sum of their covalent radii plus 0.1 Å, and hollows of different stacking aren't told apart.", "search": "The learned potential PET-MAD began 18 scans and 40 guesses with the bonds half made, and refined the lowest, which it also tried at 24 other places. Another learned potential climbed from 32 copies of the lowest tops. DFT tried 2 of the lowest paths, and a lower one may exist. Moves between sites and conformers are taken to be faster than the step. One calculator jumped between all these structures, which is the likely cause of any warning on its trajectory's energy.", "known_errors": ["Against 15 barriers of small molecules on Ru, Rh, Ir and NiAl, derived from measurements (three are those of functionals that match molecular beams, one of them RPBE), the mean absolute error was 0.41 eV (46% of the mean size) in rev-vdW-DF2, 0.50 (55%) in r²SCAN+rVV10, 0.35 (39%) in optB88-vdW and 0.16 (18%) in RPBE. On average rev-vdW-DF2 put the 7 from the gas 0.56 eV (77%) too low, the 5 splittings on the surface 0.29 eV (31%) too low and the 3 recombinations 0.28 eV (22%) too high. In rev-vdW-DF2, 29 differences between them of over 0.2 eV (0.87 on average) were 58% off, and 86% had the right sign. So rev-vdW-DF2 missed our pass mark (0.2 eV and 25%, with differences under 50% off and 85% right in sign). RPBE met it. Trends between faces are barely tested. No measured case had a halogen, a precursor or a large ligand, or was on Mo or a silicide.", "A random 162 steps were searched again on PET-MAD alone, about three times as hard and from another seed. In rev-vdW-DF2 its top was over 0.1 eV lower (about 14% of a typical barrier) in 24, and that much higher in 11. Only 10 of the lower ones were converged saddles that lead to the products, and those were at most 0.5 eV lower.", "As a test of the program alone, VASP made r²SCAN+rVV10 single points on the same structures for 1099 steps of smaller fragments without spin. Its barriers differed from our DFT code's by a mean 0.004 eV (0.6% of their mean size), and by at most 0.03."], "outcome": "The top is a saddle that was converged on DFT's forces, with a negative curvature along its mode. DFT relaxations from its two sides gave the structures before and after it. Those could stop at 0.05 eV/Å, so either may be a shelf and no true minimum.", "top_above_the_reactants_eV": {"r²SCAN+rVV10": 0.44, "optB88-vdW": 0.25, "RPBE": 0.0}, "reaction_energy_eV": {"rev-vdW-DF2": 0.08, "r²SCAN+rVV10": 0.23, "optB88-vdW": 0.11, "RPBE": -0.1, "range": "0.33 eV, 254% of their mean size (0.15 eV without RPBE)", "signs": "differ, but only by RPBE's"}, "rates": {"about": "By transition-state theory, at kT/h over the highest in free energy of the top and the two sides, with no tunnelling, diffusion or count of equivalent paths. Where two fragments meet, a constant is per site, and is to be multiplied by both coverages. The adsorbate's atoms vibrate harmonically on a rigid slab, with imaginary modes and those under 50 cm⁻¹ raised to that, which understates the entropy of what is loosely bound.", "°C": [200, 300, 400], "forward": {"rev-vdW-DF2_zero_point_change_to_the_top_eV": -0.11, "rev-vdW-DF2_prefactor_over_the_top_at_300_°C_per_s": "1.3e+14", "log10_rate_constant_per_s": {"rev-vdW-DF2": [12.6, 12.9, 13.1], "r²SCAN+rVV10": [10.5, 11.2, 11.8], "optB88-vdW": [12.5, 12.9, 13.1], "RPBE": [13.0, 13.1, 13.1], "range": [2.5, 1.9, 1.3], "range_without_RPBE": [2.1, 1.7, 1.3]}}, "backward": {"rev-vdW-DF2_zero_point_change_to_the_top_eV": 0.01, "rev-vdW-DF2_prefactor_over_the_top_at_300_°C_per_s": "1.1e+12", "log10_rate_constant_per_s": {"rev-vdW-DF2": [10.2, 10.5, 10.7], "r²SCAN+rVV10": [9.7, 10.1, 10.4], "optB88-vdW": [10.5, 10.7, 10.9], "RPBE": [8.7, 9.0, 9.3], "range": [1.8, 1.7, 1.6], "range_without_RPBE": [0.8, 0.6, 0.5]}}}, "in_rev-vdW-DF2": {"apart": {"N2H4*": "N to 1 Ir (×2)", "F*": "F to 2 Ir", "HF*": "no bond to the slab", "NH2NH*": "N to 2 Ir; N to 1 Ir"}, "along_the_path": {"before": {"eV_against_the_top_on_the_structures_mesh": -0.66, "parting_N4–H5_Å": 1.07, "forming_H5–F7_Å": 1.52, "bonded": "N to 1 Ir (×2); F to 1 Ir"}, "top": {"eV_against_the_top_on_the_structures_mesh": 0.0, "parting_N4–H5_Å": 2.37, "forming_H5–F7_Å": 0.95, "bonded": "N to 1 Ir (×2)"}, "after": {"eV_against_the_top_on_the_structures_mesh": -0.12, "parting_N4–H5_Å": 3.64, "forming_H5–F7_Å": 0.97, "bonded": "N to 1 Ir (×2)"}}, "at_the_top": {"bonds_to_the_slab_Å": {"N1–Ir(s)": [2.13], "N4–Ir(s)": [2.01]}, "own_bonds_Å": {"N1–H2": 1.03, "N1–H3": 1.03, "N1–N4": 1.44, "N4–H6": 1.03, "H5–F7": 0.95}, "bader_charge_e": -0.12, "bader_charges_e": {"N1": -0.67, "H2": 0.4, "H3": 0.44, "N4": -0.62, "H5": 0.68, "H6": 0.37, "F7": -0.72}, "work_function_eV": {"clean": 5.81, "with_it": 5.26}, "d_band_centre_of_the_bonded_atoms_when_clean_eV": -2.02, "largest_move_of_a_slab_atom_Å": 0.1, "wavenumbers_cm-1": "326i 47 65 84 169 185 236 424 465 511 618 646 884 1119 1189 1337 1538 3245 3334 3356 3618", "structure_Å": "N1 0.00 0.00 2.08; H2 0.88 -0.30 2.51; H3 -0.80 -0.35 2.62; N4 -0.11 1.44 2.00; H5 -2.36 1.21 2.69; H6 0.61 1.86 2.60; F7 -2.52 0.52 3.32; Ir(s) -0.07 -0.75 0.09; Ir(s) -0.06 2.05 0.09"}}, "notes_on_the_results": {"doubts": ["The minimum just before the top, with the reactants side by side, lies 0.45 eV below them apart, so the barrier from there is that much higher."]}, "run_times": ["a search for a fragment's poses with the learned potential PET-MAD (86 atoms): 181 s on 16 vCPUs (AMD EPYC).", "a search for a step's saddles with the learned potential PET-MAD (87 atoms): 1,268 s on 16 vCPUs (AMD EPYC).", "rev-vdW-DF2 search for a saddle and its ends in our DFT code, with the learned potential PET-MAD choosing the steps (87 atoms): 1,626 s on 16 vCPUs (Intel Xeon).", "rev-vdW-DF2 relaxation of a slab in our DFT code (80 atoms): 58 s on 16 vCPUs (Intel Xeon).", "rev-vdW-DF2 single point on a slab in our DFT code, with a search for lower electronic states, 3 runs (80 to 87 atoms): 29 to 641 s each on 16 vCPUs (AMD EPYC).", "r²SCAN+rVV10 single point on a slab in our DFT code, with a search for lower electronic states, 2 runs (80 to 87 atoms): 193 to 297 s each on 16 vCPUs (AMD EPYC, Intel Xeon).", "optB88-vdW single point on a slab in our DFT code, with a search for lower electronic states, 2 runs (80 to 87 atoms): 49 to 60 s each on 16 vCPUs (AMD EPYC).", "RPBE single point on a slab in our DFT code, with a search for lower electronic states, 2 runs (80 to 87 atoms): 56 to 158 s each on 16 vCPUs (AMD EPYC, Intel Xeon).", "searches for saddles and their ends with a learned potential, and not DFT (87 atoms): 18 s on one shared H100.", "rev-vdW-DF2 force constants of an adsorbate by finite differences in our DFT code, 2 runs (87 atoms): 439 to 719 s each on 16 vCPUs (AMD EPYC, Intel Xeon)."]}